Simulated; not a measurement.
{"formula": "Ba2Rh3Ge", "space_group": "R-3m", "property": "plasma frequency and Fermi velocity", "method": {"name": "r²SCAN", "program": "The DFT code and BoltzTraP2 26.3.1", "known_error": "In our tests on 28 metals, its plasma frequencies missed the measured ones by 13% in the median and were mostly too high, most of all in the magnets Fe and FeSn, at 1.7 and 2.6 times the measured."}, "notes": ["BoltzTraP2 interpolated the bands from 231 irreducible k-points. The sums over the Fermi surface are at 300 K, without spin–orbit coupling. The plasma frequency is Drude's, unscreened. All electrons are taken to have one mean free path λ, which isn't calculated. Correlations that make electrons heavier are left out."], "values": {"plasma_frequency_eV": 3.82, "rms_fermi_velocity_1e5_m_per_s": 5.0, "resistivity_times_mean_free_path_1e-16_ohm_m2": 18.7, "lowest_plasma_frequency_eV": 3.69, "highest_plasma_frequency_eV": 4.07, "resistivity_times_mean_free_path_along_best_axis_1e-16_ohm_m2": 17.9, "resistivity_times_mean_free_path_along_worst_axis_1e-16_ohm_m2": 19.2}, "structure": {"cell": {"a": 5.86, "c": 12.364}, "sites": [["Ba", "6c", 0, 0, 0.3686], ["Rh", "9d", 0.5, 0, 0.5], ["Ge", "3a", 0, 0, 0]], "relaxed_in": "r²SCAN", "starting_structure": "a calculated one from the Alexandria database"}, "ground_state": {"method": "r²SCAN", "program": "dft", "energy_above_hull_meV_per_atom": 63, "magnetic_order": "none"}, "notes_on_the_results": {"notes": ["The plasma frequency is 3.69 eV in the ab plane and 4.07 along c, with a root mean square of 3.82. On their own k-mesh, these sums have 0.46 states per eV and atom at the Fermi level.", "The resistivity times λ is 19.2 × 10⁻¹⁶ Ω m² in the ab plane and 17.9 along c, with a harmonic mean of 18.7."]}, "run_times": {"this_property": ["r²SCAN single point with band energies, 2 runs (6 atoms, 500 k-points): 30 s (bands at 231 k-points) and 36 s (bands at 77 k-points) on 4 vCPUs (Intel Xeon).", "r²SCAN single point with band energies (6 atoms, 500 k-points, bands at 320 k-points): 23 s on 16 vCPUs (Intel Xeon).", "BoltzTraP2, band interpolation and Boltzmann transport, 2 runs (6 atoms, 4 bands): 4 s (77 irreducible k-points) and 4 s (231 irreducible k-points) on 4 vCPUs (AMD EPYC).", "Together these used 11 vCPU-minutes."]}}